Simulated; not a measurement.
{"formula": "K2CaZn2O4", "space_group": "C2/m", "property": "band gap", "method": {"name": "HSE06, without phonons or spin–orbit coupling, but for the values that name the coupling", "program": "dft", "known_error": "In our tests on 31 oxides and halides of Zn, Cd, Ga, In, Ge, Sn or Sb, HSE06's gap was nearly always narrower than the measured one, by 0.55 eV on average."}, "notes": ["HSE06's band edges were sought on its k-mesh, at points where the ground state's bands lie at or near their edges, and where its own levels pointed to a narrower gap. So a place that symmetry doesn't fix is usually taken from those bands, and is only rough.", "Coordinates of k are in the reciprocal axes of the conventional cell."], "values": {"band_gap_eV": 3.51, "gap_type": "indirect, but nearly direct", "valence_top_at": "near k = (0, 0.15, 0)", "conduction_bottom_at": "Γ", "least_direct_gap_eV": 3.53, "least_direct_gap_at": "Γ", "band_gap_with_spin_orbit_eV": 3.51}, "structure": {"cell": {"a": 13.278, "b": 3.435, "c": 6.432, "beta": 109.99}, "sites": [["K", "4i", 0.1219, 0, 0.5283], ["Ca", "2a", 0, 0, 0], ["Zn", "4i", 0.3293, 0, 0.0247], ["O", "4i", 0.2061, 0, 0.1505], ["O", "4i", 0.4732, 0, 0.2208]], "relaxed_in": "r²SCAN", "starting_structure": "a calculated one from the Alexandria database"}, "ground_state": {"method": "r²SCAN", "program": "dft", "energy_above_hull_meV_per_atom": 49, "band_gap_eV": 2.45, "magnetic_order": "none"}, "notes_on_the_results": {"notes": ["At their nearest, the two edges' k-points lie 0.27 Å⁻¹ apart.", "Spin–orbit coupling doesn't change the gap in r²SCAN on this structure, and so is taken not to change HSE06's."]}, "run_times": {"this_property": ["HSE06 single point with band energies (9 atoms, 80 k-points, bands at 5 k-points): 13 s on 16 vCPUs (Intel Xeon).", "r²SCAN+SOC single point with band energies (9 atoms, 80 k-points, with a search for the band edges over many further k-points): 23 s on 16 vCPUs (Intel Xeon).", "Together these used 9.6 vCPU-minutes.", "Of these, the runs added for a study of the band edges with spin–orbit coupling (methods run: r²SCAN+SOC) used 6.1 vCPU-minutes.", "A calculation may also rest on runs that weren't added for it."]}}